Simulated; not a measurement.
{"film": "amorphous In–Ga–Zn oxide (In:Ga:Zn = 1:1:4)", "defect": "an oxygen vacancy", "series": "Oxygen vacancies in amorphous In–Ga–Zn oxide (In:Ga:Zn = 1:1:4), from site to site", "method": "Plane-wave PAW DFT in our DFT code, at the one k-point (¼, ¼, ¼) and at the film's own fixed lattice. r²SCAN found the structures, with the middle of a smooth cutoff at 330 eV in the searches and then at 540 eV. HSE06, DD-PBE0 and HISS are single points at those structures, at 510 eV. DD-PBE0 has 1/ε∞ = 0.272 of exact exchange, by the film's calculated ε∞, and HISS is a double range-separated hybrid. An even number of electrons was relaxed without spin, and then tested for a lower magnetic state in r²SCAN, but in the hybrids only at saddles with a narrow gap. \"HSE06, relaxed\" is no single point, but has each structure converged again in HSE06. At each charge DFT relaxed starting structures about the site, and for a full shell that stayed there a learned potential proposed more. The lowest form at the site was taken, which needn't be the lowest in the cell. Where hops were searched, it then settled, step by step, into any lower minimum that it reaches with its electrons kept, either over less than 0.2 eV or, if that minimum is no hop away, by a way no higher than its lowest hop. Values are for the settled form unless they say otherwise. A vacancy lies at that O site of the perfect film which is left over when all O are matched to those by the least movement, so it can move while trapped electrons stay on some of the same metals. An ionised one often settles at another site, and its main level then includes that move. Annealing, which wasn't done, would let an ionised one find lower sites and the glass close up further about it, and so raise its levels. A formation energy has the Fermi level at the conduction edge, counts O from ½O₂ and H from ½H₂ at rest, and has Kumagai and Oba's correction for a charge's images. A level (q/q′) is the Fermi level at which those charges tie. Levels are counted from the same method's conduction edge in the perfect cell, with its atoms at rest, so a negative one is in the gap and a positive one in the band. That edge is at Γ, from a 2×2×2 mesh. Electrons that spread over more than a quarter of the atoms are the band's, and give no value. Atoms' shares and charges, lengths and harmonic wavenumbers are r²SCAN's. A free energy adds the ideal gas and three modes for each atom that comes or goes, and no other change in the film's vibrations or edges. To see whether the glass itself had relaxed, each full shell's form was undone, with any missing O put back in the best of up to 25 holes. A form one hop away wasn't, and may include such a gain. It's the end of one of the lowest few hops, and others may end lower. In, Ga and Zn count as bonded to O within 2.65, 2.35 and 2.5 Å, and to H within 2.45, 2.2 and 2.25. A bond to O is broken or made if it passes that by 0.15 Å on both sides. Coordinates are in Å from the O, the vacant site, the H or the middle of two H.", "film's_making": "The film is modelled by 6 cubic, periodic and stoichiometric cells of 156 atoms, with no surface and no hydrogen of their own. A learned potential cooled each from a melt, at 10 K/ps from 1,900 to 700 K, at no pressure. 2 more of this film's cells were dropped for beginning to crystallise. r²SCAN relaxed the cells to zero pressure, though a cube keeps a shear stress of about 1 GPa, and aged them: it put a vacancy (neutral, and +2) or a proton at each O, or a hydride beside each metal atom, relaxed, undid that and relaxed again, and kept any form that was over 0.04 eV lower with no O–O or metal–metal bond. A wider search can still find lower ones. A sputtered or ALD film isn't made so, and its structure may differ.", "known_errors": "At 34 sites r²SCAN's search was repeated with twice the effort and another seed. Of their 60 forms, 49 kept their energy within 0.05 eV. Seven came out lower, by up to 0.4 eV (about 30% of r²SCAN's gap), and four higher, by up to 0.75. Forms in five compositions were relaxed again in cells eight times as large, in r²SCAN at the lower cutoff and with no new search. Some bare vacancies then gave their electrons to the band, and fell by 0.4 to 1.5 eV (30% of r²SCAN's gap or more), so the small cell can hold forms that a film wouldn't. They were all three neutral ones whose filled level lay within 0.3 eV of the conduction edge, three of 13 from there to 0.7, and seven of nine at +1 within 0.6, but none of 13 deeper forms. With electrons kept at the defect, 39 levels moved by 0.05 eV (root mean square; 4% of that gap), and 81 formation energies by 0.06, but 20 others, in which more than five atoms move over 0.5 Å, by 0.18 (15%). At the same structures, 16 r²SCAN levels differed in VASP by 0.04 eV, and 40 formation energies by 0.07 (root mean squares; 3 and 5% of the gap). From each method's conduction edge, 29 levels lay on average 0.57 eV higher in r²SCAN than in the RPA with G₀W₀'s edge, and 0.40 higher in HSE06 (19 and 14% of G₀W₀'s gap). DD-PBE0's and HISS's differed from the RPA's by 2 and 5% of it (root mean squares), though their gaps are 17% wider. Where the ionised vacancy barely stays at its site, how far it settles depends on the search. ", "lab_check": "We found no measured thermodynamic level or formation energy of this defect in an amorphous film, so those and their trends with composition are unchecked. In crystalline ZnO, each method makes the vacancy deep, with no stable +1 charge, as is observed. Its filled level's depth there was 32% (1.0 eV) less than its absorption peak's energy in HSE06, which misses our bar of 0.8 eV, and 9 to 11% less in DD-PBE0 and HISS. With no bar set, 53 neutral vacancies' filled levels in amorphous InGaZnO₄ were compared with the mean optical depths of states in two sorts of transistor, which were put down to vacancies only by comparison with DFT. On average HSE06's were 17 and 31% too shallow, DD-PBE0's 36 and 13% too deep, and HISS's within 15%. HSE06's gap of amorphous InGaZnO₄ is 21% under measured ones, and DD-PBE0's and HISS's are 8 to 9% over.", "cell": {"atoms": "In12 Ga12 Zn48 O84", "side_Å": 12.49, "film's_density_g/cm³": 5.7}, "site": "cell 1, site 131 (Zn4), an O that was chosen at random, apart from its cell's others", "that_O_in_the_perfect_film": {"its_metals_(and_how_many_O_each_has)": "Zn at 1.97 Å (4 O), Zn at 1.99 Å (4 O), Zn at 1.99 Å (4 O), Zn at 2.08 Å (4 O)", "Bader_charge_e": -1.28, "electron's_potential_energy_over_the_mean_at_O_eV": -0.18, "atoms_within_3.5_Å_xyz": "O 0.00 0.00 0.00; Zn -0.88 -1.74 -0.25; Zn 0.32 1.17 -1.57; Zn -1.44 0.63 1.23; Zn 1.94 0.20 0.72; O 0.73 -2.88 -0.48; O 1.58 1.59 2.03; O -1.19 2.55 1.41; O 1.71 2.51 -0.85; O 1.50 0.20 -2.81; Zn 0.71 3.01 0.88; O -1.24 2.29 -1.94; O -1.18 0.04 3.09; O 3.23 -0.20 -0.76; O -1.47 -2.72 1.36; O -3.33 0.36 0.71; O -2.46 -2.02 -1.34; In 2.03 -1.77 -2.17"}, "cell's_gap_eV": {"r²SCAN": 1.2, "HSE06": 2.38, "DD-PBE0": 3.29, "HISS": 3.28, "HSE06, relaxed": 2.43}, "calculated_static_permittivity_in_the_correction": 12.2, "charges": [{"charge": "+2", "starting_structures": "30, of which 5 went to another place or bonding", "has_settled_at_another_O_site": {"its_metals_(and_how_many_O_each_has)": "Ga at 1.91 Å (4 O), Zn at 1.93 Å (4 O), Zn at 1.95 Å (4 O), Zn at 2.00 Å (3 O)", "Bader_charge_e": -1.3, "electron's_potential_energy_over_the_mean_at_O_eV": -0.77}, "from_the_chosen_site_Å": 3.25, "film's_change": {"furthest_move": "O by 2.70 Å", "move_over_0.5_Å": "6 O and 6 Zn", "bonds_broken": "2 In–O, 1 Ga–O and 8 Zn–O", "bonds_made": "1 Ga–O and 9 Zn–O"}, "atoms_within_3.5_Å_xyz": "Zn -0.71 0.88 1.42; O -1.89 -0.28 0.51; O 0.56 1.97 0.43; Zn 1.78 -1.33 0.54; Zn -1.17 -1.97 0.22; Ga 0.55 1.73 -1.44; O -0.34 0.44 -2.45; O 0.44 -2.16 1.51; O -0.66 -2.47 -1.53; O 2.80 0.20 1.13; Ga -0.23 -1.35 -2.88; O -0.01 0.41 3.22; O 2.39 1.86 -1.48", "formation_energy_eV": {"r²SCAN": 2.7, "HSE06": 2.95, "DD-PBE0": 3.75, "HISS": 3.83, "HSE06, relaxed": 3.0}, "of_which_the_images'_correction_in_r²SCAN_eV": 0.3, "a_lower_form_one_hop_away": {"hop": "the vacancy moves", "barrier_in_r²SCAN_eV": 1.04, "formation_energy_eV": {"r²SCAN": 2.04, "HSE06": 2.24, "DD-PBE0": 3.04, "HISS": 3.18, "HSE06, relaxed": 2.29}}, "formation_energy_at_the_chosen_site,_before_it_settles_eV": {"r²SCAN": 3.35, "HSE06": 3.62, "DD-PBE0": 4.42, "HISS": 4.61, "HSE06, relaxed": 3.65}}, {"charge": "+1", "starting_structures": "3, of which 2 gave electrons to the conduction band", "trapped_electrons": {"of_the_highest_filled_level": "Zn with 3 O has 22% (and gains 0.31 e), Zn with 3 O has 19% (and gains 0.26 e), Zn with 3 O has 7% (and gains 0.09 e)", "closest_of_those_metals": "Zn–Zn at 2.74 Å, against 2.85 in the perfect film"}, "film's_change": {"furthest_move": "Zn by 1.30 Å", "move_over_0.5_Å": "2 Zn and 2 O", "bonds_broken": "2 In–O", "bonds_made": "2 Zn–O"}, "trapped_electrons'_Kohn–Sham_level_eV": {"r²SCAN": -0.63, "HSE06": -1.19, "DD-PBE0": -2.01, "HISS": -1.72, "HSE06, relaxed": -1.2}, "formation_energy_eV": {"r²SCAN": 4.29, "HSE06": 4.41, "DD-PBE0": 4.85, "HISS": 5.14, "HSE06, relaxed": 4.42}, "of_which_the_images'_correction_in_r²SCAN_eV": 0.1}, {"charge": "0", "starting_structures": "35, of which 9 gave electrons to the conduction band", "trapped_electrons": {"of_the_highest_filled_level": "Zn with 3 O has 15% (and gains 0.40 e), Zn with 3 O has 15% (and gains 0.43 e), Zn with 3 O has 13% (and gains 0.35 e)", "closest_of_those_metals": "Zn–Zn at 2.52 Å, against 2.85 in the perfect film"}, "film's_change": {"furthest_move": "Zn by 1.32 Å", "move_over_0.5_Å": "3 Zn and 2 O", "bonds_broken": "2 In–O and 1 Zn–O", "bonds_made": "2 Zn–O"}, "atoms_within_3.5_Å_xyz": "Zn 0.16 0.89 -1.18; Zn -0.90 -1.48 -0.27; Zn -1.40 0.58 1.08; O 0.61 -2.79 -0.62; O 1.51 2.39 -0.73; O 1.43 0.09 -2.63; O -1.20 2.51 1.43; O -1.21 2.24 -1.89; Zn 0.69 2.96 1.01; O -1.18 0.09 3.01; O 1.65 1.72 2.23; O -1.45 -2.63 1.32; Zn 3.00 0.86 1.20; O -3.38 0.40 0.71; O -2.44 -2.07 -1.38", "trapped_electrons'_Kohn–Sham_level_eV": {"r²SCAN": -0.95, "HSE06": -1.62, "DD-PBE0": -2.45, "HISS": -2.17, "HSE06, relaxed": -1.59}, "formation_energy_eV": {"r²SCAN": 3.8, "HSE06": 3.65, "DD-PBE0": 3.71, "HISS": 4.1, "HSE06, relaxed": 3.64}}], "level_(+2/0)_from_the_conduction_edge_eV": {"r²SCAN": 0.55, "HSE06": 0.35, "DD-PBE0": -0.02, "HISS": 0.13, "HSE06, relaxed": 0.32}, "that_level_with_the_lower_forms_one_hop_away_eV": {"r²SCAN": 0.88, "HSE06": 0.71, "DD-PBE0": 0.34, "HISS": 0.46, "HSE06, relaxed": 0.67}, "stable_charge_at_the_conduction_edge,_before_any_hop": {"r²SCAN": "+2", "HSE06": "+2", "DD-PBE0": "0", "HISS": "+2", "HSE06, relaxed": "+2"}, "those_methods_agree_on_it": false, "levels_with_every_charge_at_the_chosen_site_eV": {"(+2/0)": {"r²SCAN": 0.22, "HSE06": 0.02, "DD-PBE0": -0.36, "HISS": -0.25, "HSE06, relaxed": -0.01}, "(+2/+1)": {"r²SCAN": 0.94, "HSE06": 0.79, "DD-PBE0": 0.42, "HISS": 0.54, "HSE06, relaxed": 0.78}, "(+1/0)": {"r²SCAN": -0.5, "HSE06": -0.76, "DD-PBE0": -1.14, "HISS": -1.04, "HSE06, relaxed": -0.79}}, "correlation_energy_U_there,_the_second_electron's_level_less_the_first's_eV": {"r²SCAN": -1.44, "HSE06": -1.55, "DD-PBE0": -1.56, "HISS": -1.58, "HSE06, relaxed": -1.57}, "notes": ["At charge +2, the film doesn't go back once the defect is undone, but in r²SCAN stays 0.64 eV over where it began.", "In DD-PBE0, the other charge is the stable one after that hop."], "note_on_the_runs": "A run of rough relaxations has up to four, with the time of all and the steps of the longest.", "run_times": ["rough r²SCAN relaxations of a search, in our DFT code, 48 runs (155 to 156 atoms): 84 to 1,031 s each on 8 vCPUs (AMD EPYC, Intel Xeon).", "relaxations with a learned potential, and not DFT, 2 runs (155 atoms): 5 s each on one shared H100.", "r²SCAN relaxation and single point, in our DFT code, 5 runs (155 to 156 atoms): 206 to 290 s each on 8 vCPUs (AMD EPYC).", "single points in HSE06, DD-PBE0, HISS, with the search for lower states, in our DFT code, 5 runs (155 to 156 atoms): 34 to 136 s each on one H200.", "HSE06 relaxation and single point, in our DFT code, 5 runs (155 to 156 atoms): 19 to 48 s each on one H200.", "the molecule O₂ in each method, in our DFT code (2 atoms): 50 s on one H200.", "r²SCAN force constants by finite differences, in our DFT code (156 atoms): 212 s on 8 vCPUs (AMD EPYC).", "rough r²SCAN relaxations of a search, in our DFT code (156 atoms): 11 s on one H200.", "r²SCAN relaxation and single point, in our DFT code (156 atoms): 15 s on one H200.", "single points in r²SCAN, HSE06, DD-PBE0, HISS, with the search for lower states, in our DFT code (156 atoms): 98 s on one H200.", "single points in HSE06, with the search for lower states, in our DFT code (156 atoms): 32 s on one H200."]}